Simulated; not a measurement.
{"formula": "Ni3Cu2Al2", "space_group": "C2/m", "property": "optical response and colour of a metal", "method": {"name": "r²SCAN", "program": "dft", "known_error": "In our tests on 21 metals, its reflectance near 633 nm missed the measured one by 4 percentage points in the median, but by 19 to 28 in copper, TiN and AuAl₂, and in an earlier test by 38 in VN."}, "notes": ["The spectrum is that of independent particles, without local fields or spin–orbit coupling. The free electrons' damping isn't calculated, but taken as 0.1 eV. The transitions between bands are smeared by 0.1 eV, and their lifetimes, which would smooth peaks and dips, are left out.", "A reflectance is a flat surface's at normal incidence, and the colour is that of its mirror reflection in daylight. They and ε are means over polarisations. The film is free-standing and has that mean ε, and the sunlight is AM1.5G. The sphere is far smaller than the wavelength, and a value for a range is a mean over photon energy.", "r²SCAN puts the filled d bands of Cu too high, so any transitions from them begin too low, in a true metal by some tenths of an eV.", "The lowest plasmon is taken as the first energy at which ε₁ rises through zero with an ε₂ under 2, or under 5 if that zero is sharp. The strongest peak of energy loss can lie far higher. Over 8 eV ε₁ often grazes zero, so the plasmon can be many eV wide, and another zero could have counted. Its energy hasn't been tested against measurement."], "structure": {"cell": {"a": 7.833, "b": 3.607, "c": 5.811, "beta": 99.26}, "sites": [["Ni", "2a", 0, 0, 0], ["Ni", "4i", 0.2827, 0, 0.8534], ["Cu", "4i", 0.1406, 0, 0.4227], ["Al", "4i", 0.4225, 0, 0.2588]], "relaxed_in": "r²SCAN", "starting_structure": "a calculated one from the Alexandria database"}, "values": {"unscreened_plasma_energy_of_free_electrons_eV": 5.48, "least_unscreened_plasma_energy_over_polarisations_eV": 4.71, "polarisation_of_plasmon_and_onset": "in the direction in which the crystal conducts best", "lowest_plasmon_eV": 18.17, "interband_onset_eV": null, "reflectance_percent": {"450 nm": 51, "550 nm": 59, "633 nm": 64, "650 nm": 65}, "permittivity_at_633_nm": {"ε1": -9.7, "ε2": 16}, "interband_ε2": {"0.5 eV": 72, "0.75 eV": 41, "1 eV": 35, "1.25 eV": 30, "1.5 eV": 23, "2 eV": 15, "3 eV": 8.9, "5 eV": 10}, "plasmonic_quality_−ε1/ε2_at_633_nm": 0.62, "colour_CIELAB": {"L*": 82, "a*": 1, "b*": 8, "C*": 8}, "sunlight_absorbed_by_an_opaque_piece_percent": 34, "daylight_through_a_10_nm_film_percent": 30, "width_of_hyperbolic_range_eV": 0.0, "absorption_of_a_small_sphere_in_water_um2_per_um3": {"400 to 700 nm": 22, "700 to 1350 nm": 4.4}, "mean_interband_ε2_from_800_to_2500_nm": 37}, "ground_state": {"method": "r²SCAN", "program": "dft", "energy_above_hull_meV_per_atom": 94, "magnetic_order": "none"}, "notes_on_the_results": {"notes": ["The free electrons' plasma energy is 5.48 eV (6.1 nearly perpendicular to the bc plane, 5.6 along b and 4.7 at 9° from c). The plasmon is given for light polarised in the direction in which the crystal conducts best. That polarisation's ε₁ first rises through zero at 4.48 eV, but with an ε₂ of 7.3 that is too damped to count as a plasmon. The lowest zero that is sharp, or has little loss, is the plasmon at 18.17 eV.", "Up to 8 eV, the mean ε₂ of the transitions between bands has a local peak of 10 at 5.0 eV. For light polarised in the direction in which the crystal conducts best, the ε₂ of the transitions between bands is already over 1 at 0.3 eV, the lowest energy that is looked at, so no onset is given. A clear window, in which it stays under 1 just above the plasmon, is looked for only where the plasmon lies under 5 eV.", "At 633 nm, depending on the polarisation, the reflectance runs from 61 to 66%, a contrast of 5 points.", "The absorption of a small sphere of it in water has no strong, clear peak between 0.5 and 5 eV, but rises to 46 μm² per μm³ by 5 eV. The sphere's plasmon needs ε₁ near −3.5 and a small ε₂.", "From 3.84 eV to 4.59 eV, ε₁ is negative for one polarisation and positive for another, and that is the widest of several such stretches. But to count as hyperbolic it has to be larger in size than ε₂ in both, and no such range is 0.05 eV wide. Within that stretch it comes nearest at 4.16 eV, where ε is −0.67 + 7.9i at 16° from a and 0.60 + 7.2i at 25° from c."]}, "run_times": {"this_property": ["r²SCAN single point with independent-particle optics (7 atoms, 784 k-points, 392-point k-mesh for the optics, 93 bands, k·p interpolation between the k-points): 2.1 min on 4 vCPUs (Intel Xeon)."]}}